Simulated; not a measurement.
{"formula": "Ca4ScZn5", "space_group": "P4/mmm", "property": "surface energy and work function", "of": {"face": "(1 0 0)", "terminations": ["Ca4Sc, with 5 Zn at 1.78 Å beneath it as cut", "5 Zn, with Ca4Sc at 1.78 Å beneath it as cut"]}, "method": {"name": "r²SCAN on a slab", "program": "dft", "known_error": "In our r²SCAN tests, work functions were 0.2 eV too low on average and up to 0.7 (37 faces of 16 crystals), and five elements' mean surface energies within 21% of measurement; compounds' are untested."}, "notes": ["The surface stress is rough: in our test on one face of a metal, it went from 0.8 to 1.9 N/m with the mesh and the thickness.", "The cut breaks 24.8 Ca–Zn (3.13 to 3.21 Å), 6.2 Ca–Ca (3.57 Å), 6.2 Sc–Zn (2.90 Å) and 1.6 Sc–Sc (3.57 Å) bonds per nm², for the two new faces together.", "The slab's two sides differ, so its energy and stress are their means, and any pair of numbers is in the order of the terminations.", "The slab is bare and stoichiometric. A learned potential (PET-OMat) chose its cut and starting positions, from which r²SCAN relaxed it, with its middle held. A reconstruction may have been missed, and no other thickness was tried."], "caution": "Some of these results are doubtful; see the notes after them.", "values": {"mean_surface_energy_J_per_m2": 1.03, "work_function_eV": [2.99, 3.87], "mean_tensile_surface_stress_averaged_over_directions_N_per_m": 0.5, "outer_atoms_move_out_from_slab_middle_A": [{"Ca": -0.02, "Sc": -0.32}, {"Zn": {"least": -0.17, "greatest": 0.36}}]}, "structure": {"cell": {"a": 3.568, "c": 18.064}, "sites": [["Ca", "2g", 0, 0, 0.1893], ["Ca", "2g", 0, 0, 0.3965], ["Sc", "1a", 0, 0, 0], ["Zn", "1d", 0.5, 0.5, 0.5], ["Zn", "2h", 0.5, 0.5, 0.0791], ["Zn", "2h", 0.5, 0.5, 0.2943]], "relaxed_in": "r²SCAN", "starting_structure": "a calculated one from the Alexandria database", "slab": {"atoms": 30, "thickness_A": 10.7, "surface_cell": {"a": 3.57, "b": 18.06, "gamma": 90.0}}}, "ground_state": {"method": "r²SCAN", "program": "dft", "energy_above_hull_meV_per_atom": 29, "magnetic_order": "none"}, "notes_on_the_results": {"notes": ["Relaxing forms new Zn–Zn bonds of 2.74 Å.", "It moves Zn atoms by up to 1.1 Å, so the values are of a face that has rearranged, and may no longer end as it was cut.", "Another cut of this face gives 1.09 J/m², as the mean of its two sides."]}, "run_times": {"this_property": ["The learned potential PET-OMat, first guess at the structure, which DFT may not use (10 atoms): 8 s on 4 vCPUs (AMD EPYC).", "The learned potential PET-OMat, screening and relaxations of candidate slabs, 3 runs (at most 112 atoms): from 35 s (1 face) to 4.7 min (15 faces) on 16 vCPUs (AMD EPYC), summing to 6.0 min.", "r²SCAN relaxation in a fixed cell, 5 runs (cell with vacuum): from 17 s (10 atoms, 121 k-points, 4 steps) to 2.1 min (30 atoms, 22 k-points, 4 steps) on 16 vCPUs, summing to 5.3 min.", "r²SCAN single point, 6 runs: from 18 s (10 atoms, 1,024 k-points) to 43 s (30 atoms, 48 k-points, cell with vacuum) on 16 vCPUs, summing to 3.1 min.", "r²SCAN single point, 2 runs (10 atoms, 256 k-points, cell with vacuum): 51 to 53 s each on 4 vCPUs (Intel Xeon).", "Together these used 4.0 vCPU-hours.", "These runs were for 5 cuts of its faces together."]}}